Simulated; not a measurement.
{"material": "amorphous Si₆₈Ca₂₆Mg₆ oxide", "family": "silicate glasses and oxynitrides", "design": {"base": "Si", "second": "Mg", "second_percent": 6, "third": "Ca", "third_percent": 26, "fourth": null, "fourth_percent": 0, "nitrogen": 0}, "nominal_atomic_percent": {"Ca": 9.7, "Mg": 2.24, "O": 62.69, "Si": 25.37}, "method": "One cell of this glass, which learned potentials quenched from the melt and DFT then relaxed. One cell's values scatter about the glass's. Springs kept the hot anions from pairing. So fast a quench leaves more disorder than a real glass has, and the composition may really crystallise or unmix. VASP then calculated the cells in r²SCAN+rVV10 at one k-point, without spin. A learned potential proposes how the ions follow a strain or a field, and directions in which it slides are pinned. That can leave one cell's modulus a fifth too high. The moduli are Voigt's averages, an upper bound. Neighbours are counted within 1.32 times the cation's usual distance to its three nearest anions, and their means are over the cations. The mean bond length averages each kind of bond's median. The formation energy is from the elements' crystals and molecules, with no correction. The electrons' responses are plain r²SCAN's. The spectrum is of independent electrons on a finer mesh, with the empty bands raised by HSE06's shift. Tauc's line is fitted where α is 30,000 to 200,000 per cm, and no gap is given where it ends well below the cells' lowest transitions. The index is at 633 nm, from ε∞ in a finite field, with that spectrum's dispersion.", "check_against_measurements": {"summary": "Against measurements on dense films and bulk glasses of oxides and oxynitrides, this method's mean error, and its root-mean-square error in a change, were: density 1% low and 5% (45 cases); Young's modulus 18% low and 21% (29 cases); index 1% high and 3% (34 cases); dielectric constant κ 3% low and 37% (76 cases); Tauc gap 13% low and 23% (31 cases, and 1 with no value). Over amorphous materials of all sorts, they were 1% high and 2% for 50 bond lengths, and 1% high and 13% for 53 coordination numbers. No formation energy or thermal conductivity was compared.", "properties": {"density": {"bar": "met", "least_change_taken_as_resolved": "12%"}, "Young's modulus": {"bar": "missed, with an error in a change of 21% (23% among films), against a bar of 11% and 64% for predicting no change", "least_change_taken_as_resolved": "26%"}, "refractive index": {"bar": "missed, with an error in a change of 4.1% among films, against a bar of 3.5% and 19% for predicting no change", "least_change_taken_as_resolved": "7%"}, "dielectric constant κ": {"bar": "missed, with an error in a change of 37% (45% among films), against a bar of 15% and 90% for predicting no change", "least_change_taken_as_resolved": "57%"}, "Tauc gap": {"bar": "missed, with an error in a change of 23%, against a bar of 9% and 39% for predicting no change", "least_change_taken_as_resolved": "26%"}, "mean bond length": {"bar": "missed, with an error in a change of 2.7% among films, against a bar of 2% and 22% for predicting no change", "least_change_taken_as_resolved": "4%"}, "mean coordination number": {"bar": "missed, with an error in a change of 13% (15% among films), against a bar of 10% and 69% for predicting no change", "least_change_taken_as_resolved": "17%"}}}, "atoms_in_the_cell": {"Ca": 10, "Mg": 2, "O": 62, "Si": 25}, "density_g_per_cm3": 2.506, "youngs_modulus_gpa": 67.119, "mean_coordination": 4.595, "mean_bond_length_angstrom": 1.917, "formation_energy_ev_per_atom": -3.086, "bulk_modulus_gpa": 41.775, "shear_modulus_gpa": 27.235, "failures": [], "structure_from_the_learned_potential": {"cubic_cell_side_angstrom": 11.276, "positions_angstrom": {"Ca": [[5.907, 9.659, 8.979], [9.127, 3.015, 2.896], [9.692, 7.105, 3.742], [0.42, 9.24, 1.428], [3.544, 2.962, 10.433], [1.855, 9.209, 10.111], [6.663, 8.133, 2.299], [4.785, 8.162, 5.037], [4.393, 10.785, 0.875], [0.803, 9.331, 5.098]], "Mg": [[8.801, 0.631, 9.476], [6.704, 2.549, 1.052]], "O": [[6.797, 0.546, 9.19], [4.235, 3.877, 3.595], [10.857, 8.86, 10.516], [6.294, 8.32, 7.007], [0.961, 1.543, 6.982], [11.062, 7.093, 2.014], [4.514, 6.917, 1.641], [8.984, 8.502, 6.434], [1.22, 2.435, 10.894], [4.737, 3.852, 6.121], [1.446, 5.335, 3.031], [3.069, 0.833, 5.443], [7.843, 6.256, 6.107], [8.588, 3.177, 0.762], [0.616, 7.091, 4.903], [3.841, 10.437, 9.901], [9.918, 0.618, 3.005], [0.584, 1.499, 4.53], [2.685, 7.635, 3.413], [8.972, 9.823, 8.683], [1.137, 11.033, 0.185], [3.297, 1.656, 8.794], [6.028, 2.947, 8.096], [8.763, 10.511, 10.981], [3.064, 5.739, 5.1], [8.978, 4.907, 4.109], [1.705, 10.785, 8.343], [6.236, 6.539, 10.993], [6.781, 2.978, 2.987], [2.265, 3.3, 5.392], [8.201, 6.767, 1.451], [8.353, 7.889, 10.272], [8.214, 9.917, 2.093], [7.935, 10.916, 6.639], [10.74, 10.516, 6.837], [4.269, 10.865, 7.489], [2.624, 7.243, 9.453], [2.766, 8.969, 1.039], [3.912, 5.3, 10.845], [6.199, 1.534, 5.897], [5.75, 2.653, 10.648], [3.058, 9.477, 5.594], [7.382, 3.752, 5.917], [10.382, 3.7, 9.993], [3.192, 1.393, 0.835], [7.726, 0.07, 4.172], [6.334, 9.504, 0.262], [8.38, 5.258, 10.401], [0.991, 10.533, 3.194], [5.605, 4.603, 1.48], [6.345, 5.375, 4.054], [10.59, 0.795, 8.945], [1.845, 6.451, 0.608], [6.801, 0.651, 1.079], [9.867, 9.452, 4.018], [1.592, 4.736, 9.954], [4.692, 9.144, 2.83], [7.141, 8.138, 4.504], [5.43, 10.55, 5.272], [0.742, 1.679, 1.977], [0.119, 4.545, 0.933], [8.158, 2.619, 9.558]], "Si": [[7.888, 6.596, 11.181], [2.465, 6.048, 10.427], [6.829, 0.112, 5.504], [3.9, 10.788, 5.907], [0.34, 0.34, 7.872], [1.859, 6.424, 4.174], [6.074, 3.021, 6.508], [3.579, 8.197, 2.161], [7.498, 7.85, 6.062], [7.459, 10.542, 0.742], [0.737, 5.878, 1.651], [8.869, 3.73, 10.558], [5.75, 4.19, 3.081], [0.483, 3.851, 10.768], [3.571, 4.176, 5.052], [9.196, 9.957, 7.077], [1.756, 1.791, 5.608], [5.068, 5.843, 0.562], [0.315, 0.684, 3.162], [7.684, 5.069, 5.028], [6.557, 2.127, 9.381], [9.363, 9.149, 10.156], [3.272, 0.104, 8.709], [1.604, 1.195, 0.65], [8.952, 10.591, 3.401]]}}, "structure_relaxed_by_dft": {"cubic_cell_side_angstrom": 11.24, "positions_angstrom": {"Ca": [[5.87, 9.519, 9.045], [9.265, 3.151, 2.741], [9.784, 7.119, 4.121], [0.361, 9.143, 1.427], [3.506, 2.97, 10.504], [1.831, 9.214, 10.108], [6.712, 8.047, 2.343], [4.803, 8.099, 5.067], [4.434, 10.789, 0.911], [0.899, 9.343, 5.088]], "Mg": [[8.766, 0.578, 9.407], [6.749, 2.495, 1.031]], "O": [[6.747, 0.46, 9.16], [4.285, 3.863, 3.509], [10.789, 8.705, 10.477], [6.314, 8.261, 7.067], [1.023, 1.591, 6.978], [10.882, 7.054, 2.17], [4.507, 6.944, 1.641], [9.024, 8.43, 6.452], [1.145, 2.453, 10.869], [4.754, 3.828, 6.049], [1.438, 5.349, 3.009], [3.087, 0.799, 5.432], [7.882, 6.215, 6.107], [8.557, 3.213, 0.666], [0.694, 7.076, 4.978], [3.835, 10.415, 9.929], [9.864, 0.633, 3.01], [0.596, 1.439, 4.543], [2.655, 7.661, 3.398], [9.033, 9.819, 8.614], [0.98, 11.001, 0.19], [3.328, 1.689, 8.835], [5.977, 2.881, 8.055], [8.732, 10.406, 10.91], [3.128, 5.724, 5.027], [9.009, 4.915, 4.104], [1.726, 10.799, 8.363], [6.038, 6.532, 10.737], [6.856, 3.021, 2.925], [2.297, 3.278, 5.278], [8.009, 6.667, 1.233], [8.225, 7.851, 10.048], [8.298, 9.817, 2.084], [7.995, 10.883, 6.558], [10.793, 10.508, 6.802], [4.281, 10.85, 7.518], [2.614, 7.258, 9.449], [2.777, 9.008, 1.06], [3.741, 5.288, 10.94], [6.199, 1.509, 5.843], [5.713, 2.573, 10.631], [3.086, 9.407, 5.654], [7.386, 3.728, 5.904], [10.296, 3.766, 9.894], [3.104, 1.343, 0.831], [7.636, 0.026, 4.092], [6.333, 9.41, 0.324], [8.156, 5.199, 10.148], [0.971, 10.481, 3.144], [5.631, 4.656, 1.424], [6.371, 5.382, 4.03], [10.554, 0.851, 8.897], [1.632, 6.557, 0.594], [6.846, 0.601, 1.096], [9.849, 9.487, 4.15], [1.494, 4.778, 9.943], [4.729, 9.125, 2.883], [7.161, 8.116, 4.557], [5.436, 10.464, 5.315], [0.689, 1.708, 1.989], [0.024, 4.54, 0.961], [8.099, 2.537, 9.472]], "Si": [[7.695, 6.554, 10.931], [2.355, 6.084, 10.434], [6.827, 0.084, 5.473], [3.92, 10.731, 5.944], [0.374, 0.39, 7.857], [1.892, 6.419, 4.16], [6.073, 2.986, 6.471], [3.593, 8.231, 2.178], [7.511, 7.806, 6.112], [7.483, 10.441, 0.762], [0.614, 5.893, 1.688], [8.765, 3.728, 10.401], [5.804, 4.214, 3.011], [0.401, 3.868, 10.734], [3.612, 4.153, 4.964], [9.25, 9.929, 7.007], [1.789, 1.781, 5.578], [5.001, 5.872, 0.534], [0.29, 0.672, 3.156], [7.699, 5.036, 5.012], [6.489, 2.044, 9.336], [9.317, 9.058, 10.062], [3.297, 0.136, 8.738], [1.509, 1.186, 0.645], [8.93, 10.556, 3.416]]}}, "run_times": ["melt and quench on the learned potential PET-MAD-S 1.6 (with VASP's single points, to correct its pressure), 6 runs (99 to 102 atoms): 6,705 to 8,545 s each on 4 vCPUs (AMD EPYC).", "r²SCAN+rVV10 relaxation in VASP, 6 runs (99 to 102 atoms): 300 to 1,084 s each on 16 vCPUs (AMD EPYC, Intel Xeon).", "r²SCAN response to a field in VASP, 4 runs (99 to 102 atoms): 829 to 2,389 s each on 16 vCPUs (AMD EPYC).", "r²SCAN response to a field in VASP (again, by damped steps, as the Born charges had missed their sum rule), 3 runs (99 to 102 atoms): 1,823 to 2,683 s each on 16 vCPUs (AMD EPYC).", "r²SCAN+rVV10 force constants in VASP, 4 runs (99 to 102 atoms): 527 to 805 s each on 16 vCPUs (AMD EPYC, Intel Xeon).", "r²SCAN+rVV10 elastic constants in VASP, 5 runs (99 to 102 atoms): 878 to 1,058 s each on 16 vCPUs (AMD EPYC, Intel Xeon).", "HSE06 levels in VASP, 4 runs (99 to 102 atoms): 174 to 400 s each on 16 vCPUs (AMD EPYC, Intel Xeon).", "r²SCAN optical spectrum in VASP, 4 runs (99 to 102 atoms): 427 to 696 s each on 16 vCPUs (AMD EPYC, Intel Xeon).", "r²SCAN+rVV10 elastic constants in VASP, with no result: 1,236 s on 16 vCPUs (AMD EPYC)."]}